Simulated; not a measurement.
{"formula": "Sc8CoPd2", "space_group": "C2/m", "property": "a calculation that gave no result", "of": {"calculation": "the spins' linear response", "settings": {"transition": "Curie", "functional": "r2SCAN"}}, "method": {"name": "the spins' linear response, for the crystal as relaxed in r²SCAN", "program": "dft"}, "notes": ["The remaining notes are on the crystal's structure and ground state.", "r²SCAN puts the magnetic metals Cr, Fe and Co too low in energy beside many of their compounds, so one that has been made can seem unstable, most of all where that element is among its competing phases.", "r²SCAN can give a metal moments that are too large, or that the real one lacks, and can choose the wrong order."], "structure": {"cell": {"a": 15.828, "b": 4.762, "c": 6.327, "beta": 109.19}, "sites": [["Sc", "4i", 0.0951, 0, 0.4368], ["Sc", "4i", 0.1632, 0, 0.9616], ["Sc", "4i", 0.3031, 0, 0.7045], ["Sc", "4i", 0.4717, 0, 0.2071], ["Co", "2a", 0, 0, 0], ["Pd", "4i", 0.3181, 0, 0.3042]], "relaxed_in": "r²SCAN", "starting_structure": "a calculated one from the Alexandria database"}, "ground_state": {"method": "r²SCAN", "program": "dft", "energy_above_hull_meV_per_atom": 20, "magnetic_order": "ferrimagnetic"}, "notes_on_the_results": {"notes": ["The calculation in r²SCAN gave no ordering temperature. The response couldn't be completed, as happens where a moment dies on the finer mesh or the state is unstable, so there are no values."]}, "run_times": {"this_calculation": ["r²SCAN single point (11 atoms, 72 k-points, spin-polarised, light settings): 18 s on 4 vCPUs (AMD EPYC).", "r²SCAN single point with exchange couplings, stopped by an error (11 atoms, 450 k-points, spin-polarised): 2.6 min on 16 vCPUs (AMD EPYC).", "Together these used 43 vCPU-minutes."]}}